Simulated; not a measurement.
{"film": "amorphous sp²-bonded BN", "guest": "Cr", "method": "Plane-wave PAW DFT in our DFT code, at Γ, in fixed periodic cells with one added atom of the guest. Many starts were proposed by a learned potential, and r²SCAN found every structure here, with a cutoff of 330 eV, coarse grids and a held total spin. Energies are single points at those structures, with a free spin and the program's search for lower electronic states, in r²SCAN, r²SCAN+rVV10 and PBEsol at 570 eV, and in HSE06 and DD-PBE0 at 510 eV. (The cutoffs are smooth, and the program's warnings quote their upper ends, 10% higher.) Another method may prefer another site, spin or path than r²SCAN's. DD-PBE0 is PBE0 with 1/ε∞ of exact exchange, here 0.27. A full shell with a wide gap was tested for a magnetic state only in r²SCAN. There is no spin–orbit coupling, and no thermal or zero-point term. A cell's highest filled and lowest empty Kohn–Sham levels are given where they lie at the guest, shifted for its images, which can put them outside the gap.", "cells": "The film is modelled by 5 periodic cells, with no surface, which were chosen from 12 for a low energy and a wide gap. Each was built from chosen groups, with no dangling bond, by Wooten, Winer and Weaire's bond switching on our own rough springs, at a chosen 2.1 g/cm³, so its chemistry is assumed, and a deposited film has more defects. The learned potential PET-MAD-S 1.6 then relaxed each, with or without a brief anneal, and kept whichever of 20 or more local disturbances lowered it, and r²SCAN+rVV10 relaxed it to zero stress. This record uses 3 of them.", "check_against_measurements": "We found no measured energy of solution or charge level to check these against. Ten ions' bonds in silica, two silicate glasses and As₂Se₃ were a mean of 3.7% from those in X-ray absorption, and mostly too long, which missed our mark of 3%. The measured ions have compensating charges nearby, which these lack, and six are in a glass of another composition.", "known_errors": "Cells scatter by a median 0.14 eV, and in 10 trials another seed's first search moved the stablest energy by a mean of 0.15 eV (each about 6% of a typical one), and at worst by 0.65 eV. In cells four times as large, 9 energies at charge +1 moved by a mean of 0.02 eV (about 1%), 16 at +2 by 0.10 eV (2%), and 10 at higher charges by 0.25 eV (5%), and at worst by 0.53 eV. About a tenth of charged sites have a potential that is centred away from the guest, and can be further off. VASP's r²SCAN, at the same structures, differed from 21 energies of solution by a mean of 0.04 eV (1.5%). A search twice as hard found a site over 0.1 eV lower for 16 of 81 charges, and ended that much higher for 3. Real films have rarer and deeper sites, and other defects, than a few small cells do, and their density may differ.", "film_alone": {"atoms_in_a_cell": {"B": 66, "N": 66}, "density_g_per_cm3": 2.14, "r²SCAN_permittivity_at_Γ_as_a_median_of_three_cells": {"static": 5.74, "optical": 3.69}, "gap_at_Γ_eV": {"r²SCAN": 2.53, "r²SCAN+rVV10": 2.5, "PBEsol": 1.99, "HSE06": 3.39, "DD-PBE0": 4.33}, "flaws_summed_over_these_cells": {"B with 4 bonds": 2}}, "definitions": "An energy of solution is that of moving one atom from its own crystal (antiferromagnetic bcc Cr, relaxed in each semilocal method on a dense mesh), or from the vacuum, to the lowest site found in a cell. Any electrons go to or from the middle of that method's gap. A real contact sets another Fermi level, and each eV higher adds the charge × 1 eV, so a negative energy needn't mean that the metal dissolves. A charge is the whole cell's, and needn't be the guest's oxidation state. Its images are corrected by Kumagai and Oba's scheme. Charges from 0 to +3 were tried. A learned potential relaxed over 100 starts in a cell, in its voids and its bonds, and at each charge r²SCAN relaxed the lowest few and some others. In cell 1 r²SCAN also started from low sites found there for V. The guest replaces no atom, so a slow reaction with the film could end lower. A charge has values only if r²SCAN leaves no loose electron, hole or spin in the film in at least half of the cells, though the film's own bonds may take up or give a pair of electrons. A level under 0 or over the gap lies in a band. Two of the film's atoms count as bonded up to 0.33 Å over their covalent radii's sum, unless both are Si, Ge, B or P and they share two or more N, O or C neighbours. A bond is listed as broken or made only if their distance also changes by over 0.5 Å, and a metal's contacts with metals, Si or Ge aren't listed.", "stablest_charge_at_mid-gap": {"r²SCAN": "+1", "PBEsol": "+1", "HSE06": "+1", "DD-PBE0": "+1"}, "its_mean_energy_of_solution_eV": {"from_its_crystal": {"PBEsol": 1.16}, "from_the_free_atom": {"r²SCAN": -2.78, "r²SCAN+rVV10": -3.11, "PBEsol": -3.59, "HSE06": -2.6, "DD-PBE0": -2.61}}, "references'_moments_μB": {"the_free_atom": 6.0, "an_atom_of_its_crystal": {"r²SCAN": 2.4, "r²SCAN+rVV10": 2.4, "PBEsol": 0.0}}, "mean_charge_levels_over_the_valence_edge_eV": {"r²SCAN": {"+3/+2": -0.36, "+2/+1": 0.92, "+1/0": 1.34}, "r²SCAN+rVV10": {"+3/+2": -0.38, "+2/+1": 0.93, "+1/0": 1.32}, "PBEsol": {"+3/+2": -0.36, "+2/+1": 0.67, "+1/0": 1.31}, "HSE06": {"+3/+2": 0.13, "+2/+1": 1.57, "+1/0": 1.85}, "DD-PBE0": {"+3/+2": 0.59, "+2/+1": 2.06, "+1/0": 2.33}}, "methods_agree_on": {"the_stablest_charge": true, "the_sign_from_its_crystal": true, "the_sign_from_the_free_atom": true}, "by_charge": {"0": {"mean_from_its_crystal_eV": {"r²SCAN+rVV10": 0.7, "PBEsol": 1.48}, "mean_from_the_free_atom_eV": {"r²SCAN": -2.7, "r²SCAN+rVV10": -3.04, "PBEsol": -3.27, "HSE06": -2.45, "DD-PBE0": -2.45}, "r²SCAN_lowest_sites": {"cell 1": {"from_its_crystal_eV": 0.36, "film's_bonds_changed": {"broken": {"B–N": 1}, "made": {"B–N": 2}}, "neighbours_Å": "N 2.04, B 2.13, N 2.25", "guest's_Bader_charge_e": 0.98, "cell's_moment_μB": 4.0, "guest's_Hirshfeld_moment_μB": 3.79, "highest_filled_level": {"over_the_film's_valence_edge_eV": 0.78, "share_on_the_guest": 0.73}, "lowest_empty_level": {"over_the_film's_valence_edge_eV": 2.32, "share_on_the_guest": 0.59}, "atoms_within_3.6_Å_of_the_guest_xyz": "N 0.98 -0.98 -1.51; B -0.83 -1.95 0.16; N 2.14 0.25 0.65; B 2.27 -0.90 -0.52; B 0.93 -0.18 -2.76; B 0.74 -2.40 -1.64; B -1.74 -1.24 2.13; N -0.16 -2.94 -0.69; N -1.61 -2.43 1.25; B 2.72 -0.78 1.44; N 2.45 -1.95 0.69; B 2.87 1.51 0.61; N -2.72 -0.23 1.88; N -0.73 -0.93 3.12; B -2.37 1.16 2.07; N 1.77 1.00 -2.72; B 2.84 0.87 -1.72; N -1.29 1.54 2.97"}, "cell 2": {"film's_bonds_changed": {"broken": {"B–N": 2}, "made": {"B–N": 2}}, "neighbours_Å": "N 2.11, N 2.31, N 2.39", "guest's_Bader_charge_e": 0.93, "cell's_moment_μB": 4.0, "guest's_Hirshfeld_moment_μB": 4.33, "highest_filled_level": {"over_the_film's_valence_edge_eV": 2.22, "share_on_the_guest": 0.69}}, "cell 3": {"from_its_crystal_eV": 0.58, "film's_bonds_changed": {"broken": {"B–N": 4}, "made": {"B–B": 1, "B–N": 5}}, "neighbours_Å": "N 2.00, N 2.02, N 2.11, B 2.25, N 2.30, B 2.45, N 2.54", "guest's_Bader_charge_e": 1.27, "cell's_moment_μB": 4.0, "guest's_Hirshfeld_moment_μB": 3.35, "highest_filled_level": {"over_the_film's_valence_edge_eV": 0.96, "share_on_the_guest": 0.43}, "atoms_within_3.6_Å_of_the_guest_xyz": "N -0.42 -1.92 0.40; N 0.39 -1.02 -1.70; N 0.24 1.88 -0.93; B -1.32 1.62 -0.82; N -1.56 1.54 0.71; B 0.15 -2.26 -0.80; B -2.16 -0.02 -1.16; B 1.22 2.16 0.10; N 0.78 1.90 1.50; B 1.65 -0.33 -1.97; B -0.63 1.85 1.74; B -2.57 0.59 1.11; N -2.97 -0.28 0.03; B -1.29 -2.35 1.42; B -0.79 -1.32 -2.62; B 0.65 1.93 -2.32; N -2.13 -0.94 -2.31; N 1.49 0.88 -2.80; N 2.99 -0.59 -1.47; B 0.51 -1.78 3.09"}}}, "+1": {"mean_from_its_crystal_eV": {"PBEsol": 1.16}, "mean_from_the_free_atom_eV": {"r²SCAN": -2.78, "r²SCAN+rVV10": -3.11, "PBEsol": -3.59, "HSE06": -2.6, "DD-PBE0": -2.61}, "r²SCAN_lowest_sites": {"cell 1": {"from_its_crystal_eV": 0.77, "charge_correction_in_that_eV": 0.27, "film's_bonds_changed": {"broken": {"B–N": 1}, "made": {"B–N": 1}}, "neighbours_Å": "N 1.89, B 2.12, N 2.14, N 2.16, N 2.18, B 2.37", "guest's_Bader_charge_e": 1.31, "cell's_moment_μB": 3.0, "guest's_Hirshfeld_moment_μB": 2.75, "highest_filled_level": {"over_the_film's_valence_edge_eV": -0.09, "share_on_the_guest": 0.56}, "lowest_empty_level": {"over_the_film's_valence_edge_eV": 1.7, "share_on_the_guest": 0.35}, "atoms_within_3.6_Å_of_the_guest_xyz": "N -1.24 -1.42 0.18; B 1.78 -1.10 0.37; N -0.74 2.01 -0.07; N -0.24 0.76 2.01; N -0.21 -1.02 -1.92; B -1.25 1.55 1.28; B 1.25 -1.25 -1.80; B -1.06 -2.02 -1.12; B -0.92 -2.21 1.33; B 1.00 1.63 2.05; N 1.92 -1.98 -0.77; B 0.34 2.93 0.13; B -0.44 -0.09 -3.04; B -1.63 2.32 -1.19; B -0.44 -0.32 3.04; N 0.38 1.13 -3.02; N -0.73 -1.70 2.71; N 2.86 -1.06 1.34; N 2.35 1.24 2.14; N 2.70 2.09 -0.25; N 0.74 3.01 1.57; B 1.76 0.89 -2.86; N 2.12 -0.54 -2.76; N -2.61 1.76 1.60"}, "cell 2": {"from_its_crystal_eV": 0.58, "charge_correction_in_that_eV": 0.21, "film's_bonds_changed": {"broken": {"B–N": 2}, "made": {"B–N": 2}}, "neighbours_Å": "N 2.09, N 2.17, N 2.41, B 2.47", "guest's_Bader_charge_e": 1.0, "cell's_moment_μB": 5.0, "guest's_Hirshfeld_moment_μB": 4.2, "highest_filled_level": {"over_the_film's_valence_edge_eV": 0.92, "share_on_the_guest": 0.73}, "atoms_within_3.6_Å_of_the_guest_xyz": "N -1.90 0.87 -0.06; N 1.19 -0.85 1.60; N -0.25 -1.37 -1.97; B 0.69 -2.12 -1.07; B -1.73 1.99 -0.88; N 0.35 -2.75 0.22; B -2.38 0.97 1.23; B 0.48 -0.47 2.81; N -0.46 2.72 -0.90; B 0.95 -2.37 1.45; N -0.95 -0.29 2.77; B -1.53 -1.94 -1.64; B 0.17 3.23 0.36; B 2.62 -0.90 1.77; B 0.27 -0.74 -3.24; B -1.09 1.18 3.11; B 2.40 -1.28 -2.28; B 3.04 0.91 -1.58; N -1.90 1.96 2.27; N 1.92 -2.50 -1.68"}, "cell 3": {"charge_correction_in_that_eV": 0.2, "film's_bonds_changed": {"broken": {"B–N": 3}, "made": {"B–N": 5}}, "neighbours_Å": "N 1.98, N 1.98, N 2.11, N 2.14, B 2.15, B 2.43, N 2.59", "guest's_Bader_charge_e": 1.28, "cell's_moment_μB": 3.0, "guest's_Hirshfeld_moment_μB": 2.96, "highest_filled_level": {"over_the_film's_valence_edge_eV": -0.41, "share_on_the_guest": 0.14}, "lowest_empty_level": {"over_the_film's_valence_edge_eV": 1.72, "share_on_the_guest": 0.35}, "atoms_within_3.6_Å_of_the_guest_xyz": "N 0.83 -1.04 -1.46; N 0.02 -1.87 0.65; N -1.07 1.54 0.97; N 0.73 1.91 -0.62; B -0.74 1.97 -0.45; B 0.62 -2.27 -0.52; B -2.13 -0.05 -1.16; B -2.11 0.57 1.34; N -2.56 -0.29 0.27; B 1.74 2.03 0.43; B -0.12 1.78 2.05; B 2.12 -0.36 -1.67; B -0.33 -1.42 -2.38; N 1.28 1.84 1.81; N -1.70 -1.11 -2.10; B -0.81 -2.35 1.70; B 1.16 1.92 -2.02; N 2.00 0.87 -2.47; N -1.63 2.76 -1.29; B -2.99 -1.48 1.01"}}}, "+2": {"mean_from_its_crystal_eV": {"r²SCAN": 1.05, "r²SCAN+rVV10": 0.96, "PBEsol": 1.48}, "mean_from_the_free_atom_eV": {"r²SCAN": -2.43, "r²SCAN+rVV10": -2.79, "PBEsol": -3.26, "HSE06": -2.47, "DD-PBE0": -2.51}, "r²SCAN_lowest_sites": {"cell 1": {"charge_correction_in_that_eV": 1.12, "film's_bonds_changed": {"broken": {"B–N": 1}, "made": {"B–N": 2}}, "neighbours_Å": "N 2.07, N 2.09, N 2.16, N 2.34, N 2.60", "guest's_Bader_charge_e": 1.33, "cell's_moment_μB": 4.0, "guest's_Hirshfeld_moment_μB": 3.66, "highest_filled_level": {"over_the_film's_valence_edge_eV": -0.67, "share_on_the_guest": 0.72}}, "cell 2": {"from_its_crystal_eV": 0.7, "charge_correction_in_that_eV": 0.88, "film's_bonds_changed": {"broken": {"B–N": 2}, "made": {"B–N": 2}}, "neighbours_Å": "N 1.92, N 2.15, N 2.25, N 2.67", "guest's_Bader_charge_e": 1.33, "cell's_moment_μB": 4.0, "guest's_Hirshfeld_moment_μB": 3.69, "highest_filled_level": {"over_the_film's_valence_edge_eV": -0.95, "share_on_the_guest": 0.66}, "lowest_empty_level": {"over_the_film's_valence_edge_eV": 0.9, "share_on_the_guest": 0.65}}, "cell 3": {"from_its_crystal_eV": 1.06, "charge_correction_in_that_eV": 0.98, "film's_bonds_changed": {"broken": {"B–N": 3}, "made": {"B–N": 4}}, "neighbours_Å": "N 1.99, B 2.00, N 2.01, N 2.02, N 2.08, N 2.19, N 2.21", "guest's_Bader_charge_e": 1.42, "cell's_moment_μB": 2.0, "guest's_Hirshfeld_moment_μB": 2.03, "highest_filled_level": {"over_the_film's_valence_edge_eV": 0.16, "share_on_the_guest": 0.39}}}}, "+3": {"mean_from_its_crystal_eV": {"r²SCAN": 2.68, "r²SCAN+rVV10": 2.59, "PBEsol": 2.84}, "mean_from_the_free_atom_eV": {"r²SCAN": -0.81, "r²SCAN+rVV10": -1.16, "PBEsol": -1.91, "HSE06": -0.91, "DD-PBE0": -0.93}, "r²SCAN_lowest_sites": {"cell 1": {"from_its_crystal_eV": 3.28, "charge_correction_in_that_eV": 2.5, "film's_bonds_changed": {"broken": {"B–N": 1}, "made": {"B–N": 2}}, "neighbours_Å": "N 1.95, N 2.02, N 2.06, N 2.08, N 2.28, N 2.49", "guest's_Bader_charge_e": 1.63, "cell's_moment_μB": 3.0, "guest's_Hirshfeld_moment_μB": 2.81, "lowest_empty_level": {"over_the_film's_valence_edge_eV": -0.37, "share_on_the_guest": 0.63}, "atoms_within_3.6_Å_of_the_guest_xyz": "N 1.23 0.55 -1.42; N -1.99 0.35 -0.19; N -0.17 2.05 -0.09; N -0.89 -0.46 1.83; N 0.02 -1.52 -1.70; B 1.38 -0.81 -1.76; B 0.75 1.86 -1.30; B -1.63 1.86 -0.18; B -2.20 -0.30 1.14; N 0.26 -2.41 0.57; B -0.49 -2.03 1.79; B -0.16 -2.70 -0.82; B -0.79 -0.94 -2.81; B -2.87 -0.09 -1.36; B -0.41 -0.59 3.22; N -2.21 -0.64 -2.54; B -0.02 3.45 0.45"}, "cell 2": {"from_its_crystal_eV": 2.73, "charge_correction_in_that_eV": 2.44, "film's_bonds_changed": {"broken": {"B–N": 2}, "made": {"B–N": 3}}, "neighbours_Å": "N 1.85, N 2.10, N 2.20, N 2.26, N 2.40", "guest's_Bader_charge_e": 1.58, "cell's_moment_μB": 3.0, "guest's_Hirshfeld_moment_μB": 3.06, "lowest_empty_level": {"over_the_film's_valence_edge_eV": -0.86, "share_on_the_guest": 0.51}, "atoms_within_3.6_Å_of_the_guest_xyz": "N -1.26 1.30 -0.40; N 1.72 -0.32 1.16; N -0.41 0.22 2.15; N 0.78 -2.11 -0.16; N 0.26 -0.75 -2.27; B 1.17 -1.67 -1.53; B 1.03 0.05 2.37; B -1.92 1.54 0.86; B 1.53 -1.86 1.05; B -1.02 -1.42 -2.06; B -1.17 2.46 -1.30; B -0.29 -3.11 -0.36; B -0.58 1.71 2.63; N -1.16 -2.72 -1.40; B -1.01 -0.92 2.98; N -1.39 2.51 1.82; N -3.07 0.78 1.30; N -2.39 -1.12 -2.22; N 0.05 3.20 -1.29; B 3.17 -0.38 1.32"}, "cell 3": {"from_its_crystal_eV": 2.03, "charge_correction_in_that_eV": 2.34, "film's_bonds_changed": {"broken": {"B–N": 3}, "made": {"B–N": 4}}, "neighbours_Å": "N 1.97, N 1.97, N 2.04, N 2.04, N 2.13, B 2.18, N 2.25", "guest's_Bader_charge_e": 1.6, "cell's_moment_μB": 3.0, "guest's_Hirshfeld_moment_μB": 2.62, "highest_filled_level": {"over_the_film's_valence_edge_eV": -1.87, "share_on_the_guest": 0.3}, "lowest_empty_level": {"over_the_film's_valence_edge_eV": 0.09, "share_on_the_guest": 0.3}, "atoms_within_3.6_Å_of_the_guest_xyz": "N 0.94 1.12 1.31; N -0.92 -0.76 1.57; N -1.59 -1.11 -0.62; N 1.76 -0.99 0.26; N -1.34 1.50 0.69; B 1.12 -1.67 -0.86; N 0.95 -0.66 -1.93; B -0.03 2.05 1.16; B -1.83 -1.55 0.67; B -1.75 0.50 1.71; B 2.75 0.15 0.15; B 0.01 -1.02 2.68; B -0.14 -0.64 -2.90; B 1.97 -1.93 1.38; B -2.09 2.26 -0.29; B 2.19 0.06 -2.28; N 0.73 -3.05 -0.51; B -2.07 -1.67 -1.85; B 2.12 1.48 2.01; N 3.16 0.34 -1.24; N 1.21 -1.91 2.56; N -1.56 2.67 -1.59; N -1.03 -1.78 -2.90"}}}}, "doubts": ["Some of these results are doubtful; see the notes after them."], "notes_on_the_results": {"doubts": ["At charge 0 in cell 1, the guest binds to or undoes a flaw of the cell's own (B with 4 bonds), which may hold some of the charge, and may be rarer in a real film.", "At charge 0 in cell 2, in r²SCAN, r²SCAN+rVV10, PBEsol and HSE06, an electron lies in the film, away from the guest.", "At charge 0 in cell 2, the film ends 2.57 eV lower in r²SCAN once the guest is taken out again, and that gain isn't counted.", "At charge 0 in cell 3, the film is close to its structure at another charge, which ends 2.91 eV lower in r²SCAN once the guest is taken out, and that gain isn't counted here either.", "At charge 0, the cells' sites rank quite differently in PBEsol than in r²SCAN, so the mean there is probably too high, and its levels unsure.", "At charge +1 in cell 2, a site that was lower only by the film's own settling was passed over.", "At charge +1 in cell 2, the film ends 1.92 eV lower in r²SCAN once the guest is taken out again, and that gain isn't counted.", "At charge +1 in cell 3, the film ends 2.91 eV lower in r²SCAN once the guest is taken out again, and that gain isn't counted.", "At charge +1, the cells' sites rank quite differently in PBEsol, HSE06 and DD-PBE0 than in r²SCAN, so the mean there is probably too high, and its levels unsure.", "At charge +2 in cell 1, the film ends 0.60 eV lower in r²SCAN once the guest is taken out again, and that gain isn't counted.", "At charge +2 in cell 2, the film ends 2.57 eV lower in r²SCAN once the guest is taken out again, and that gain isn't counted.", "At charge +2 in cell 3, a site that was lower only by the film's own settling was passed over.", "At charge +2 in cell 3, the film ends 0.57 eV lower in r²SCAN once the guest is taken out again, and that gain isn't counted.", "At charge +2, the cells' sites rank quite differently in PBEsol and DD-PBE0 than in r²SCAN, so the mean there is probably too high, and its levels unsure.", "At charge +3 in cell 1, the film ends 0.60 eV lower in r²SCAN once the guest is taken out again, and that gain isn't counted.", "At charge +3 in cell 2, the film ends 1.92 eV lower in r²SCAN once the guest is taken out again, and that gain isn't counted.", "At charge +3 in cell 3, a site that was lower only by the film's own settling was passed over.", "At charge +3 in cell 3, the film ends 0.57 eV lower in r²SCAN once the guest is taken out again, and that gain isn't counted."]}, "run_times": ["the guest's starting places, by geometry alone, 3 runs: 10 to 22 s each on 4 vCPUs (AMD EPYC 9755).", "relaxations with a learned potential, and not DFT, 24 runs (133 atoms): 7 to 28 s each on one shared H100.", "relaxations at each charge, in r²SCAN at the searches' cutoff, in our DFT code, 3 runs (133 atoms): 294 to 324 s each on one H100.", "relaxations at each charge, in r²SCAN at the searches' cutoff, in our DFT code, 6 runs (133 atoms): 217 to 4,728 s each on 4 vCPUs (AMD EPYC 9755).", "relaxations of the film with the guest taken out, in r²SCAN at the searches' cutoff, in our DFT code, 12 runs (132 atoms): 93 to 1,016 s each on 4 vCPUs (AMD EPYC 9755).", "single points in r²SCAN, with the search for lower states, in our DFT code, 12 runs (132 atoms): 33 to 174 s each on 8 vCPUs (AMD EPYC 9755).", "single points in r²SCAN, then r²SCAN+rVV10, then PBEsol, with the search for lower states, in our DFT code, 15 runs (132 to 133 atoms): 33 to 259 s each on 8 vCPUs (AMD EPYC, AMD EPYC 9755).", "single points in HSE06, then DD-PBE0, with the search for lower states, in our DFT code, 3 runs (132 atoms): 12 to 15 s each on one H200.", "single points in HSE06, then DD-PBE0, with the search for lower states, in our DFT code, 12 runs (133 atoms): 25 to 42 s each on one H100.", "the free atom in r²SCAN, in our DFT code (1 atoms): 26 s on 8 vCPUs (AMD EPYC).", "the free atom in r²SCAN+rVV10, in our DFT code (1 atoms): 35 s on 8 vCPUs (AMD EPYC).", "the free atom in PBEsol, in our DFT code (1 atoms): 19 s on 8 vCPUs (AMD EPYC).", "the free atom in HSE06, in our DFT code (1 atoms): 29 s on 8 vCPUs (AMD EPYC).", "the free atom in DD-PBE0, in our DFT code (1 atoms): 42 s on 8 vCPUs (AMD EPYC 9755).", "the guest's own crystal, relaxed in r²SCAN, in our DFT code (2 atoms): 11 s on 8 vCPUs (AMD EPYC).", "the guest's own crystal, relaxed in r²SCAN+rVV10, in our DFT code (2 atoms): 11 s on 8 vCPUs (AMD EPYC).", "the guest's own crystal, relaxed in PBEsol, in our DFT code (2 atoms): 16 s on 8 vCPUs (AMD EPYC)."]}